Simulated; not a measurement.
{"formula": "V2AlC", "space_group": "P6_3/mmc", "property": "optical phonons", "units": {"highest phonon at Γ without LO–TO splitting": "cm⁻¹", "highest phonon at Γ with LO–TO splitting": "cm⁻¹"}, "notes": ["The starting structure is a calculated one from the Materials Project, with 8 atoms in the primitive cell.", "A method without structure_from relaxed the crystal itself. Its time sums all of its runs on this crystal, with any search of magnetic orders. A method with structure_from starts from that ground state, whose runs its time leaves out, and so does one with relaxed_again_from, which then relaxes the crystal by its own method. Runs on elements and free atoms, which many crystals share, are mostly left out too. Machines differ, so like runs' times can differ severalfold. K-points are counted before symmetry."], "calculated": {"learned potentials": [{"method": "PET-MAD, harmonic, on a structure that the potential relaxed and DFT didn't", "program": "the learned potential PET-MAD", "relaxed_again_from": "r²SCAN", "calculation": "harmonic phonons in a learned potential", "values": {"highest phonon at Γ without LO–TO splitting": 698}, "vCPU_hours": 0.071, "longest_run": "phonopy, phonon spectrum and thermal properties from given force constants (8 atoms): 2 s on 4 vCPUs (AMD EPYC)"}, {"method": "PET-OMAD, harmonic, on a structure that the potential relaxed and DFT didn't", "program": "the learned potential PET-OMAD", "relaxed_again_from": "r²SCAN", "calculation": "harmonic phonons in a learned potential", "values": {"highest phonon at Γ without LO–TO splitting": 714}, "vCPU_hours": 0.068, "longest_run": "phonopy, phonon spectrum and thermal properties from given force constants (8 atoms): 2 s on 4 vCPUs (AMD EPYC)"}, {"method": "PET-OMat, harmonic, on a structure that the potential relaxed and DFT didn't", "program": "the learned potential PET-OMat", "relaxed_again_from": "r²SCAN", "calculation": "harmonic phonons in a learned potential", "values": {"highest phonon at Γ without LO–TO splitting": 683}, "vCPU_hours": 0.062, "longest_run": "phonopy, phonon spectrum and thermal properties from given force constants (8 atoms): 2 s on 4 vCPUs (AMD EPYC)"}], "the local density approximation": [{"method": "LDA", "program": "our DFT code", "structure_from": "LDA", "calculation": "lattice dynamics at Γ", "qualified_as": {"highest phonon at Γ with LO–TO splitting": "the same as without the splitting, since it is a metal in LDA"}, "values": {"highest phonon at Γ without LO–TO splitting": 736, "highest phonon at Γ with LO–TO splitting": 736}, "vCPU_hours": 0.22, "longest_run": "Our DFT code, LDA DFPT Γ-point phonons with their ground state (8 atoms, 1,156 k-points): 50 s on 16 vCPUs (Intel Xeon)"}], "GGAs": [{"method": "AM05", "program": "VASP 6.6.1", "structure_from": "AM05", "calculation": "lattice dynamics at Γ", "qualified_as": {"highest phonon at Γ with LO–TO splitting": "the same as without the splitting, since it is a metal in AM05"}, "values": {"highest phonon at Γ without LO–TO splitting": 728, "highest phonon at Γ with LO–TO splitting": 728}}, {"method": "BLYP", "program": "our DFT code", "structure_from": "BLYP", "calculation": "lattice dynamics at Γ", "qualified_as": {"highest phonon at Γ with LO–TO splitting": "the same as without the splitting, since it is a metal in BLYP"}, "values": {"highest phonon at Γ without LO–TO splitting": 651, "highest phonon at Γ with LO–TO splitting": 651}, "vCPU_hours": 0.2, "longest_run": "Our DFT code, BLYP DFPT Γ-point phonons with their ground state (8 atoms, 1,156 k-points): 44 s on 16 vCPUs (AMD EPYC)"}, {"method": "PBE", "program": "our DFT code", "structure_from": "PBE", "calculation": "lattice dynamics at Γ", "qualified_as": {"highest phonon at Γ with LO–TO splitting": "the same as without the splitting, since it is a metal in PBE"}, "values": {"highest phonon at Γ without LO–TO splitting": 696, "highest phonon at Γ with LO–TO splitting": 696}, "vCPU_hours": 0.48, "longest_run": "Our DFT code, PBE DFPT Γ-point phonons with their ground state (8 atoms, 1,156 k-points): 1.8 min on 16 vCPUs (Intel Xeon)"}, {"method": "PBEsol", "program": "our DFT code", "structure_from": "PBEsol", "calculation": "lattice dynamics at Γ", "qualified_as": {"highest phonon at Γ with LO–TO splitting": "the same as without the splitting, since it is a metal in PBEsol"}, "values": {"highest phonon at Γ without LO–TO splitting": 723, "highest phonon at Γ with LO–TO splitting": 723}, "vCPU_hours": 0.13, "longest_run": "Our DFT code, PBEsol DFPT Γ-point phonons with their ground state (8 atoms, 1,156 k-points): 30 s on 16 vCPUs (AMD EPYC)"}, {"method": "PBEsol, harmonic, on the crystal relaxed again in that", "program": "our DFT code", "relaxed_again_from": "r²SCAN", "calculation": "harmonic phonons", "values": {"highest phonon at Γ without LO–TO splitting": 722}, "vCPU_hours": 11, "longest_run": "Our DFT code, PBEsol single point (32 atoms, 400 k-points): 4.3 min on 16 vCPUs (Intel Xeon)"}, {"method": "revPBE", "program": "our DFT code", "structure_from": "revPBE", "calculation": "lattice dynamics at Γ", "qualified_as": {"highest phonon at Γ with LO–TO splitting": "the same as without the splitting, since it is a metal in revPBE"}, "values": {"highest phonon at Γ without LO–TO splitting": 686, "highest phonon at Γ with LO–TO splitting": 686}, "vCPU_hours": 0.49, "longest_run": "Our DFT code, revPBE DFPT Γ-point phonons with their ground state (8 atoms, 1,156 k-points): 1.8 min on 16 vCPUs (AMD EPYC)"}, {"method": "RPBE", "program": "our DFT code", "structure_from": "RPBE", "calculation": "lattice dynamics at Γ", "qualified_as": {"highest phonon at Γ with LO–TO splitting": "the same as without the splitting, since it is a metal in RPBE"}, "values": {"highest phonon at Γ without LO–TO splitting": 682, "highest phonon at Γ with LO–TO splitting": 682}, "vCPU_hours": 0.28, "longest_run": "Our DFT code, RPBE DFPT Γ-point phonons with their ground state (8 atoms, 1,156 k-points): 62 s on 16 vCPUs (Intel Xeon)"}], "GGAs with dispersion forces": [{"method": "BEEF-vdW", "program": "VASP 6.6.1", "structure_from": "BEEF-vdW", "calculation": "lattice dynamics at Γ", "qualified_as": {"highest phonon at Γ with LO–TO splitting": "the same as without the splitting, since it is a metal in BEEF-vdW"}, "values": {"highest phonon at Γ without LO–TO splitting": 692, "highest phonon at Γ with LO–TO splitting": 692}}, {"method": "optB86b-vdW", "program": "VASP 6.6.1", "structure_from": "optB86b-vdW", "calculation": "lattice dynamics at Γ", "qualified_as": {"highest phonon at Γ with LO–TO splitting": "the same as without the splitting, since it is a metal in optB86b-vdW"}, "values": {"highest phonon at Γ without LO–TO splitting": 706, "highest phonon at Γ with LO–TO splitting": 706}}, {"method": "optB88-vdW", "program": "VASP 6.6.1", "structure_from": "optB88-vdW", "calculation": "lattice dynamics at Γ", "qualified_as": {"highest phonon at Γ with LO–TO splitting": "the same as without the splitting, since it is a metal in optB88-vdW"}, "values": {"highest phonon at Γ without LO–TO splitting": 689, "highest phonon at Γ with LO–TO splitting": 689}}, {"method": "PBE+D3", "program": "our DFT code", "structure_from": "PBE+D3", "calculation": "lattice dynamics at Γ", "qualified_as": {"highest phonon at Γ with LO–TO splitting": "the same as without the splitting, since it is a metal in PBE+D3"}, "values": {"highest phonon at Γ without LO–TO splitting": 719, "highest phonon at Γ with LO–TO splitting": 719}, "vCPU_hours": 0.22, "longest_run": "Our DFT code, PBE+D3 DFPT Γ-point phonons with their ground state (8 atoms, 1,156 k-points): 49 s on 16 vCPUs (Intel Xeon)"}, {"method": "rev-vdW-DF2", "program": "VASP 6.6.1", "structure_from": "rev-vdW-DF2", "calculation": "lattice dynamics at Γ", "qualified_as": {"highest phonon at Γ with LO–TO splitting": "the same as without the splitting, since it is a metal in rev-vdW-DF2"}, "values": {"highest phonon at Γ without LO–TO splitting": 704, "highest phonon at Γ with LO–TO splitting": 704}}, {"method": "revPBE+D3", "program": "our DFT code", "structure_from": "revPBE+D3", "calculation": "lattice dynamics at Γ", "qualified_as": {"highest phonon at Γ with LO–TO splitting": "the same as without the splitting, since it is a metal in revPBE+D3"}, "values": {"highest phonon at Γ without LO–TO splitting": 734, "highest phonon at Γ with LO–TO splitting": 734}, "vCPU_hours": 0.37, "longest_run": "Our DFT code, revPBE+D3 DFPT Γ-point phonons with their ground state (8 atoms, 1,156 k-points): 83 s on 16 vCPUs (AMD EPYC)"}, {"method": "rVV10", "program": "VASP 6.6.1", "structure_from": "rVV10", "calculation": "lattice dynamics at Γ", "qualified_as": {"highest phonon at Γ with LO–TO splitting": "the same as without the splitting, since it is a metal in rVV10"}, "values": {"highest phonon at Γ without LO–TO splitting": 679, "highest phonon at Γ with LO–TO splitting": 679}}, {"method": "vdW-DF-cx", "program": "VASP 6.6.1", "structure_from": "vdW-DF-cx", "calculation": "lattice dynamics at Γ", "qualified_as": {"highest phonon at Γ with LO–TO splitting": "the same as without the splitting, since it is a metal in vdW-DF-cx"}, "values": {"highest phonon at Γ without LO–TO splitting": 715, "highest phonon at Γ with LO–TO splitting": 715}}, {"method": "vdW-DF2", "program": "VASP 6.6.1", "structure_from": "vdW-DF2", "calculation": "lattice dynamics at Γ", "qualified_as": {"highest phonon at Γ with LO–TO splitting": "the same as without the splitting, since it is a metal in vdW-DF2"}, "values": {"highest phonon at Γ without LO–TO splitting": 635, "highest phonon at Γ with LO–TO splitting": 635}}, {"method": "vdW-DF3-opt2", "program": "VASP 6.6.1", "structure_from": "vdW-DF3-opt2", "calculation": "lattice dynamics at Γ", "qualified_as": {"highest phonon at Γ with LO–TO splitting": "the same as without the splitting, since it is a metal in vdW-DF3-opt2"}, "values": {"highest phonon at Γ without LO–TO splitting": 707, "highest phonon at Γ with LO–TO splitting": 707}}], "meta-GGAs": [{"method": "LAK", "program": "VASP 6.6.1", "structure_from": "LAK", "calculation": "lattice dynamics at Γ", "qualified_as": {"highest phonon at Γ with LO–TO splitting": "the same as without the splitting, since it is a metal in LAK"}, "values": {"highest phonon at Γ without LO–TO splitting": 697, "highest phonon at Γ with LO–TO splitting": 697}}, {"method": "MS2", "program": "VASP 6.6.1", "structure_from": "MS2", "calculation": "lattice dynamics at Γ", "qualified_as": {"highest phonon at Γ with LO–TO splitting": "the same as without the splitting, since it is a metal in MS2"}, "values": {"highest phonon at Γ without LO–TO splitting": 711, "highest phonon at Γ with LO–TO splitting": 711}}, {"method": "OFR2", "program": "VASP 6.6.1", "structure_from": "OFR2", "calculation": "lattice dynamics at Γ", "qualified_as": {"highest phonon at Γ with LO–TO splitting": "the same as without the splitting, since it is a metal in OFR2"}, "values": {"highest phonon at Γ without LO–TO splitting": 699, "highest phonon at Γ with LO–TO splitting": 699}}, {"method": "revTPSS", "program": "VASP 6.6.1", "structure_from": "revTPSS", "calculation": "lattice dynamics at Γ", "qualified_as": {"highest phonon at Γ with LO–TO splitting": "the same as without the splitting, since it is a metal in revTPSS"}, "values": {"highest phonon at Γ without LO–TO splitting": 720, "highest phonon at Γ with LO–TO splitting": 720}}, {"method": "r²SCAN", "program": "our DFT code", "structure_from": "r²SCAN", "calculation": "lattice dynamics at Γ", "qualified_as": {"highest phonon at Γ with LO–TO splitting": "the same as without the splitting, since it is a metal in r²SCAN"}, "values": {"highest phonon at Γ without LO–TO splitting": 700, "highest phonon at Γ with LO–TO splitting": 700}, "vCPU_hours": 1.3, "longest_run": "Our DFT code, r²SCAN DFPT Γ-point phonons with their ground state (8 atoms, 1,156 k-points): 4.7 min on 16 vCPUs (Intel Xeon)"}, {"method": "r²SCAN+D3", "program": "our DFT code", "structure_from": "r²SCAN+D3", "calculation": "lattice dynamics at Γ", "qualified_as": {"highest phonon at Γ with LO–TO splitting": "the same as without the splitting, since it is a metal in r²SCAN+D3"}, "values": {"highest phonon at Γ without LO–TO splitting": 711, "highest phonon at Γ with LO–TO splitting": 711}, "vCPU_hours": 0.87, "longest_run": "Our DFT code, r²SCAN+D3 DFPT Γ-point phonons with their ground state (8 atoms, 1,156 k-points): 3.3 min on 16 vCPUs (Intel Xeon)"}, {"method": "r²SCAN+D4", "program": "our DFT code", "structure_from": "r²SCAN+D4", "calculation": "lattice dynamics at Γ", "qualified_as": {"highest phonon at Γ with LO–TO splitting": "the same as without the splitting, since it is a metal in r²SCAN+D4"}, "values": {"highest phonon at Γ without LO–TO splitting": 706, "highest phonon at Γ with LO–TO splitting": 706}, "vCPU_hours": 0.28, "longest_run": "Our DFT code, r²SCAN+D4 finite-difference Γ-point phonons with their ground state (8 atoms, 1,156 k-points): 62 s on 16 vCPUs (Intel Xeon)"}, {"method": "r²SCAN+rVV10", "program": "our DFT code", "structure_from": "r²SCAN+rVV10", "calculation": "lattice dynamics at Γ", "qualified_as": {"highest phonon at Γ with LO–TO splitting": "the same as without the splitting, since it is a metal in r²SCAN+rVV10"}, "values": {"highest phonon at Γ without LO–TO splitting": 705, "highest phonon at Γ with LO–TO splitting": 705}, "vCPU_hours": 0.43, "longest_run": "Our DFT code, r²SCAN+rVV10 finite-difference Γ-point phonons with their ground state (8 atoms, 1,156 k-points): 97 s on 16 vCPUs (Intel Xeon)"}, {"method": "r²SCAN, harmonic", "program": "our DFT code", "structure_from": "r²SCAN", "calculation": "harmonic phonons", "qualified_as": {"highest phonon at Γ with LO–TO splitting": "the same as without the splitting, since it is a metal in r²SCAN"}, "values": {"highest phonon at Γ without LO–TO splitting": 699, "highest phonon at Γ with LO–TO splitting": 699}, "vCPU_hours": 21, "longest_run": "Our DFT code, r²SCAN single point (48 atoms, 200 k-points): 9.9 min on 16 vCPUs (AMD EPYC)"}, {"method": "r²SCAN-L", "program": "VASP 6.6.1", "structure_from": "r²SCAN-L", "calculation": "lattice dynamics at Γ", "qualified_as": {"highest phonon at Γ with LO–TO splitting": "the same as without the splitting, since it is a metal in r²SCAN-L"}, "values": {"highest phonon at Γ without LO–TO splitting": 688, "highest phonon at Γ with LO–TO splitting": 688}}, {"method": "SCAN", "program": "VASP 6.6.1", "structure_from": "SCAN", "calculation": "lattice dynamics at Γ", "qualified_as": {"highest phonon at Γ with LO–TO splitting": "the same as without the splitting, since it is a metal in SCAN"}, "values": {"highest phonon at Γ without LO–TO splitting": 706, "highest phonon at Γ with LO–TO splitting": 706}}], "hybrid functionals": [{"method": "B3LYP", "program": "our DFT code", "structure_from": "B3LYP", "calculation": "lattice dynamics at Γ", "qualified_as": {"highest phonon at Γ with LO–TO splitting": "the same as without the splitting, since it is a metal in B3LYP"}, "values": {"highest phonon at Γ without LO–TO splitting": 674, "highest phonon at Γ with LO–TO splitting": 674}, "vCPU_hours": 7.4, "longest_run": "Our DFT code, B3LYP finite-difference Γ-point phonons with their ground state (8 atoms, 1,156 k-points): 14 min on 32 vCPUs (AMD EPYC)"}, {"method": "HSE06", "program": "our DFT code", "structure_from": "HSE06", "calculation": "lattice dynamics at Γ", "qualified_as": {"highest phonon at Γ with LO–TO splitting": "the same as without the splitting, since it is a metal in HSE06"}, "values": {"highest phonon at Γ without LO–TO splitting": 719, "highest phonon at Γ with LO–TO splitting": 719}, "vCPU_hours": 8.3, "longest_run": "Our DFT code, HSE06 finite-difference Γ-point phonons with their ground state (8 atoms, 1,156 k-points): 16 min on 32 vCPUs (AMD EPYC)"}, {"method": "HSE06+D3", "program": "our DFT code", "structure_from": "HSE06+D3", "calculation": "lattice dynamics at Γ", "qualified_as": {"highest phonon at Γ with LO–TO splitting": "the same as without the splitting, since it is a metal in HSE06+D3"}, "values": {"highest phonon at Γ without LO–TO splitting": 753, "highest phonon at Γ with LO–TO splitting": 753}, "vCPU_hours": 5.6, "longest_run": "Our DFT code, HSE06+D3 finite-difference Γ-point phonons with their ground state (8 atoms, 1,156 k-points): 10 min on 32 vCPUs (AMD EPYC)"}, {"method": "HSEsol", "program": "our DFT code", "structure_from": "HSEsol", "calculation": "lattice dynamics at Γ", "qualified_as": {"highest phonon at Γ with LO–TO splitting": "the same as without the splitting, since it is a metal in HSEsol"}, "values": {"highest phonon at Γ without LO–TO splitting": 738, "highest phonon at Γ with LO–TO splitting": 738}, "vCPU_hours": 6.2, "longest_run": "Our DFT code, HSEsol finite-difference Γ-point phonons with their ground state (8 atoms, 1,156 k-points): 12 min on 32 vCPUs (AMD EPYC)"}, {"method": "PBE0", "program": "our DFT code", "structure_from": "PBE0", "calculation": "lattice dynamics at Γ", "qualified_as": {"highest phonon at Γ with LO–TO splitting": "the same as without the splitting, since it is a metal in PBE0"}, "caution": "Some of these results are doubtful; see the notes after them.", "values": {"highest phonon at Γ without LO–TO splitting": 721, "highest phonon at Γ with LO–TO splitting": 721}, "vCPU_hours": 229, "longest_run": "Our DFT code, PBE0 finite-difference Γ-point phonons with their ground state, with its SCF unconverged (8 atoms, 1,156 k-points): 5.0 h on 32 vCPUs (Intel Xeon)", "notes_on_the_results": {"notes": ["The forces are far from proportional to the displacements, so these frequencies are rough."]}}, {"method": "r²SCANh", "program": "our DFT code", "structure_from": "r²SCANh", "calculation": "lattice dynamics at Γ", "qualified_as": {"highest phonon at Γ with LO–TO splitting": "the same as without the splitting, since it is a metal in r²SCANh"}, "values": {"highest phonon at Γ without LO–TO splitting": 710, "highest phonon at Γ with LO–TO splitting": 710}, "vCPU_hours": 9.7, "longest_run": "Our DFT code, r²SCANh finite-difference Γ-point phonons with their ground state (8 atoms, 1,156 k-points): 18 min on 32 vCPUs (Intel Xeon)"}]}, "without_a_value": [{"methods": ["lattice dynamics at Γ, on r²SCAN0 in our DFT code"], "why": "It gave no result. It stopped with an error."}, {"methods": ["lattice dynamics at Γ, on PBE+U in our DFT code", "the dielectric response, on PBE+U in our DFT code"], "why": "Our set-up doesn't run it: It has no ground state to start from. PBE+U's Hubbard U and elements' energies were fitted to oxides, and don't hold in an alloy."}, {"methods": ["the dielectric response, on r²SCAN in our DFT code"], "why": "Our set-up doesn't run it: A permittivity needs an insulator, and this crystal has no gap, or almost none. That goes by its ground state in r²SCAN, and not by the real crystal."}, {"methods": ["the dielectric response, on HSE06 in our DFT code"], "why": "Our set-up doesn't run it: A permittivity needs an insulator, and this crystal has no gap, or almost none. That goes by its ground state in HSE06, and not by the real crystal."}, {"methods": ["the dielectric response, on HSE06+D3 in our DFT code"], "why": "Our set-up doesn't run it: A permittivity needs an insulator, and this crystal has no gap, or almost none. That goes by its ground state in HSE06+D3, and not by the real crystal."}, {"methods": ["the dielectric response, on HSEsol in our DFT code"], "why": "Our set-up doesn't run it: A permittivity needs an insulator, and this crystal has no gap, or almost none. That goes by its ground state in HSEsol, and not by the real crystal."}, {"methods": ["the dielectric response, on PBE0 in our DFT code"], "why": "Our set-up doesn't run it: A permittivity needs an insulator, and this crystal has no gap, or almost none. That goes by its ground state in PBE0, and not by the real crystal."}, {"methods": ["the dielectric response, on B3LYP in our DFT code"], "why": "Our set-up doesn't run it: A permittivity needs an insulator, and this crystal has no gap, or almost none. That goes by its ground state in B3LYP, and not by the real crystal."}, {"methods": ["the dielectric response, on r²SCANh in our DFT code"], "why": "Our set-up doesn't run it: A permittivity needs an insulator, and this crystal has no gap, or almost none. That goes by its ground state in r²SCANh, and not by the real crystal."}, {"methods": ["the dielectric response, on r²SCAN0 in our DFT code"], "why": "Our set-up doesn't run it: A permittivity needs an insulator, and this crystal has no gap, or almost none. That goes by its ground state in r²SCAN0, and not by the real crystal."}, {"methods": ["the dielectric response, on LDA in our DFT code"], "why": "Our set-up doesn't run it: A permittivity needs an insulator, and this crystal has no gap, or almost none. That goes by its ground state in LDA, and not by the real crystal."}, {"methods": ["the dielectric response, on PBEsol in our DFT code"], "why": "Our set-up doesn't run it: A permittivity needs an insulator, and this crystal has no gap, or almost none. That goes by its ground state in PBEsol, and not by the real crystal."}, {"methods": ["the dielectric response, on RPBE in our DFT code"], "why": "Our set-up doesn't run it: A permittivity needs an insulator, and this crystal has no gap, or almost none. That goes by its ground state in RPBE, and not by the real crystal."}, {"methods": ["the dielectric response, on revPBE in our DFT code"], "why": "Our set-up doesn't run it: A permittivity needs an insulator, and this crystal has no gap, or almost none. That goes by its ground state in revPBE, and not by the real crystal."}, {"methods": ["the dielectric response, on BLYP in our DFT code"], "why": "Our set-up doesn't run it: A permittivity needs an insulator, and this crystal has no gap, or almost none. That goes by its ground state in BLYP, and not by the real crystal."}, {"methods": ["the dielectric response, on revPBE+D3 in our DFT code"], "why": "Our set-up doesn't run it: A permittivity needs an insulator, and this crystal has no gap, or almost none. That goes by its ground state in revPBE+D3, and not by the real crystal."}, {"methods": ["the dielectric response, on r²SCAN+rVV10 in our DFT code"], "why": "Our set-up doesn't run it: A permittivity needs an insulator, and this crystal has no gap, or almost none. That goes by its ground state in r²SCAN+rVV10, and not by the real crystal."}, {"methods": ["the dielectric response, on r²SCAN+D3 in our DFT code"], "why": "Our set-up doesn't run it: A permittivity needs an insulator, and this crystal has no gap, or almost none. That goes by its ground state in r²SCAN+D3, and not by the real crystal."}, {"methods": ["the dielectric response, on r²SCAN+D4 in our DFT code"], "why": "Our set-up doesn't run it: A permittivity needs an insulator, and this crystal has no gap, or almost none. That goes by its ground state in r²SCAN+D4, and not by the real crystal."}, {"methods": ["the dielectric response, on PBE in our DFT code"], "why": "Our set-up doesn't run it: A permittivity needs an insulator, and this crystal has no gap, or almost none. That goes by its ground state in PBE, and not by the real crystal."}, {"methods": ["the dielectric response, on PBE+D3 in our DFT code"], "why": "Our set-up doesn't run it: A permittivity needs an insulator, and this crystal has no gap, or almost none. That goes by its ground state in PBE+D3, and not by the real crystal."}]}